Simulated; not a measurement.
{"formula": "Zn", "space_group": "P6_3/mmc", "property": "the optical frequencies, with the atoms that move in each", "method": {"name": "lattice dynamics at Γ, starting from the crystal as relaxed in vdW-DF2", "program": "VASP 6.6.1", "run_in": "vdW-DF2", "as_run": ["VASP calculated the vibrations at Γ from displacements in vdW-DF2, for the relaxed crystal."], "in_general": "The harmonic frequencies at the zone centre of the primitive cell are calculated in the ground state's own method and magnetic order, for a metal or an insulator. They leave out the longitudinal shift, anharmonicity and the rest of the zone, so they can't show that a crystal is stable. Against 15 or more crystals' measurements, r²SCAN's and HSE06's highest frequency was typically 2 or 3% off, more if soft. Our DFT code gives the force constants, or VASP the forces on displaced atoms, from which our own scripts take them. The scripts impose the crystal's symmetry and the acoustic sum rule, and find the modes."}, "notes": ["VASP calculated the vibrations at Γ from displacements in vdW-DF2, for the relaxed crystal."], "values": {"lowest_optical_vibration_at_Γ_in_cm⁻¹": 24, "highest_vibration_at_Γ_without_the_longitudinal_shift_in_cm⁻¹": 51}, "structure": {"cell": {"a": 2.678, "c": 6.318}, "sites": [["Zn", "2c", "1/3", "2/3", 0.25]], "relaxed_in": "vdW-DF2", "starting_structure": "a measured one from the Crystallography Open Database"}, "notes_on_the_results": {"notes": ["Optical vibrations at Γ in cm⁻¹: 24 (×2), 51.", "The root mean square of all the frequencies at Γ, with the three acoustic ones as zero, is 25 cm⁻¹."]}, "run_times": {"this_calculation": ["VASP, vdW-DF2 forces in one displaced cell for Γ phonons, 2 runs (2 atoms, 6,336 k-points): 65 s to 1.9 min each on 16 vCPUs."]}}